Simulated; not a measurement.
{"formula": "MnSiO3", "space_group": "P-1", "property": "barrier to an ion's migration", "of": {"ion": "Mn", "charge": 2, "mechanism": "vacancy", "path": "the easiest"}, "method": {"name": "HSE06 in a supercell, on paths from nudged elastic bands in the learned potential PET-OMat", "program": "The DFT code, with UPET 0.3.1 and ASE 3.30 for the paths", "known_error": "In our tests on 21 barriers of charged defects in insulators, nearly all of them vacancies, HSE06 missed the measured one by 0.16 eV on average and was too low in 17, where r²SCAN missed by 0.13 eV; none of those tests was on a magnet."}, "notes": ["The barrier is the least energy, above the lowest form of one isolated vacancy, at which the hops that were found join into an endless path. The energy to make the vacancy, its binding to other defects, and zero-point motion are left out.", "The potential's own figures and the size corrections come from structures that the learned potential PET-OMat relaxed and DFT didn't. The potential was trained on PBE, and has no notion of charge.", "Each energy has its own size correction, for the strain between the defect and its periodic copies, which the potential finds in a cell of 280 atoms.", "HSE06 samples the supercell's whole zone with one special k-point.", "The limiting hop is that of DFT's path, and needn't be the one that sets the potential's own barrier.", "An element's sites are numbered in the order in which the structure lists them.", "The search follows a limited number of forms and hops, and can miss a lower path.", "Fixed settings of the search for hops, unless a run says otherwise: BFGS relaxes the defect's forms to 0.015 eV/Å or for 150 steps, whichever comes first. Each hop is first relaxed halfway along, in up to 5 of the roomiest ways past the atoms in between. Only hops that may bear on a barrier, and a few more, get a band, by one of those ways. Another way gets one only if its middle lies below that band's top, so a lower way can be missed. A band starts with 5 to 9 images between its ends, and has springs of 1 eV/Å² and the improved tangent. FIRE moves it to 0.3 eV/Å or for 25 steps, and then, with its top image climbing and looser limits for the others, to 0.04 eV/Å or for 80 steps. A band that passes a resting place is split there. A top image that hasn't settled is then moved on its own, by BFGS. A hop is given up if its ends relax to other places, if over 0.12 eV/Å is left on its top image, or if an atom jumps over 2.2 Å between images. In a larger cell BFGS relaxes each form and saddle to 0.01 eV/Å or for 110 steps, with a saddle kept from moving along its unstable mode, or along its band if none is found. It counts as lost there if its fastest atom's distance to one of its 4 nearest neighbours changes by over 0.3 Å. Any band still running 120 minutes into the search is stopped, and so is any relaxation at 180 minutes.", "Fixed settings of the denser bands in PET-OMat: up to 12 hops that still have no saddle, and may decide the easiest path or the barrier that was asked for, get such bands from two starts, and keep the lower. Those have 7 to 35 images between their ends, whatever number the run has set, and springs of 5 eV/Å². FIRE moves them whole for up to 250 steps, and only then do their top images climb, by BFGS. They are given up 220 minutes into the search, and in this potential the search's other two limits on time are 180 minutes longer than usual.", "Fixed settings of DFT's correction of a hop: it takes up to 10 quasi-Newton steps, which start from the potential's force constants and move no atom over 0.2 Å. They end once the next is predicted to change the energy by under 0.02 eV, or 0.06 after the last that is allowed, and that change is added. A saddle whose first forces reach 0.15 eV/Å (rms) is also tested by a step off it, if any step is left. HSE06 takes its own such steps after the semilocal functional's, from that one's geometry and force constants wherever it has settled the cell.", "The remaining notes are on the crystal's structure and ground state.", "In our tests on oxides of divalent Mn or Ni, the gap in r²SCAN with a U was mostly too narrow, by up to 1.8 eV.", "r²SCAN+U can choose the wrong magnetic order, or give one to a crystal that really has none."], "caution": "Some of these results are doubtful; see the notes after them.", "structure": {"cell": {"a": 6.73, "b": 7.613, "c": 16.004, "alpha": 91.96, "beta": 96.12, "gamma": 94.8}, "sites": [["Mn", "2i", 0.0429, 0.0678, 0.1047], ["Mn", "2i", 0.0675, 0.5341, 0.606], ["Mn", "2i", 0.1595, 0.6146, 0.8059], ["Mn", "2i", 0.1725, 0.145, 0.3129], ["Mn", "2i", 0.1958, 0.6888, 0.0174], ["Mn", "2i", 0.2631, 0.2395, 0.5081], ["Mn", "2i", 0.3759, 0.8518, 0.2066], ["Si", "2i", 0.1205, 0.2065, 0.7517], ["Si", "2i", 0.2201, 0.8368, 0.4704], ["Si", "2i", 0.2412, 0.2878, 0.9342], ["Si", "2i", 0.3193, 0.9186, 0.663], ["Si", "2i", 0.3234, 0.4541, 0.1899], ["Si", "2i", 0.4227, 0.5413, 0.3807], ["Si", "2i", 0.4924, 0.8201, 0.9119], ["O", "2i", 0.0332, 0.6939, 0.4807], ["O", "2i", 0.0591, 0.1687, 0.9705], ["O", "2i", 0.0692, 0.3985, 0.7234], ["O", "2i", 0.0697, 0.922, 0.2253], ["O", "2i", 0.1379, 0.3059, 0.1933], ["O", "2i", 0.155, 0.7685, 0.6899], ["O", "2i", 0.1681, 0.0188, 0.4286], ["O", "2i", 0.1773, 0.4854, 0.9287], ["O", "2i", 0.2355, 0.1141, 0.6788], ["O", "2i", 0.2497, 0.3871, 0.3947], ["O", "2i", 0.2556, 0.8453, 0.9072], ["O", "2i", 0.2769, 0.6197, 0.1342], ["O", "2i", 0.2837, 0.2207, 0.8386], ["O", "2i", 0.3414, 0.8988, 0.5626], ["O", "2i", 0.3515, 0.0165, 0.1019], ["O", "2i", 0.3547, 0.48, 0.5773], ["O", "2i", 0.3794, 0.738, 0.4178], ["O", "2i", 0.4182, 0.5567, 0.2786], ["O", "2i", 0.448, 0.2651, 0.9958], ["O", "2i", 0.4612, 0.0717, 0.2862], ["O", "2i", 0.4946, 0.6535, 0.8422]], "relaxed_in": "r²SCAN+U (U = 1.7 eV on Mn)", "starting_structure": "a measured one from the Crystallography Open Database"}, "values": {"barrier_eV": 1.0, "path_crosses_the_crystal": "along b", "hops_calculated_in_DFT": [{"between": "Mn5 and Mn7", "length_Å": 3.3, "saddle_above_the_lowest_form_eV": 0.76}, {"between": "Mn1 and Mn1", "length_Å": 3.45, "saddle_above_the_lowest_form_eV": 0.96}, {"between": "Mn1 and Mn7", "length_Å": 3.23, "saddle_above_the_lowest_form_eV": 1.0}, {"between": "Mn1 and Mn5", "length_Å": 3.15, "direction": "along [2 −2 1]", "saddle_above_the_lowest_form_eV": 1.03}, {"between": "Mn1 and Mn5", "length_Å": 3.44, "saddle_above_the_lowest_form_eV": 1.07}], "neighbours_of_the_moving_ion": {"at_the_limiting_saddle": "2 O at 1.92 Å", "nearest_other_atom_there": "O at 2.47 Å", "nearest_O_there_had_they_not_moved": "1.46 to 1.51 Å", "nearest_O_when_it_is_on_its_lattice_site": "4 at 2.07 to 2.22 Å"}, "size_correction_in_the_barrier_eV": -0.02, "by_the_learned_potential_alone": {"barrier_eV": 1.08, "energies_along_the_limiting_hop_without_size_correction_eV": [0.0, 0.13, 0.43, 0.81, 0.98, 0.62, 0.38], "limiting_hop_bows_by_Å": 0.0}}, "ground_state": {"method": "r²SCAN+U", "program": "dft", "energy_above_hull_meV_per_atom": 0, "magnetic_order": "ferrimagnetic", "kind_of_order_is_decided_in_this_method": false}, "notes_on_the_results": {"notes": ["The supercell has 140 atoms and repeats every 9.7 Å, with the crystal's lattice held. The vacancy is made by removing Mn²⁺, against a uniform background charge, so no polaron goes with it. The lattice is r²SCAN+U's, and HSE06's own could give another barrier. The potential has no notion of charge, so its own energies may be those of another charge.", "As the potential relaxes it, without DFT, the vacancy is lowest at Mn1. It is 0.18 eV higher at Mn5, 0.25 eV higher at Mn6, 0.31 eV higher at Mn7 and 0.43 eV higher at Mn3.", "The path also needs 1 other kind of hop, with a lower saddle, which this calculation left to the potential.", "For comparison, r²SCAN+U by the DFT code puts the limiting saddle 0.96 eV above the same form of the vacancy, with the same correction for the cell's size, where HSE06 has 1.00.", "The supercell's net moment is 5.0 μB with the vacancy at rest, and 5.0 at the saddle, where the moving Mn has 3.9. Each was started from one pattern of spins, and other states of the spins or orbitals, which weren't searched, could shift the barrier. Hops that differ only in the spins of their two sites count as one, so another of them may be lower.", "On the vacancy as r²SCAN+U had relaxed it, HSE06 found forces of 0.07 eV/Å (rms), and took 1 step, which moved atoms by up to 0.04 Å. On the saddle as r²SCAN+U had relaxed it, HSE06 found forces of 0.07 eV/Å (rms), and took 1 step, which moved atoms by up to 0.05 Å.", "Of 53 candidate hops, the potential has a finished band for 20. The search dropped 3 of the 53 beforehand, for lying over about 5 eV halfway or for sliding to another resting place. With no correction for the cell's size, it has the limiting hop's top at 0.98 eV. The lowest hops that this calculation left to the potential are one from Mn5 to Mn5, of 3.72 Å, with its top at 0.40 eV; one from Mn1 to Mn3, of 3.24 Å, at 1.24 eV; one from Mn3 to Mn2, of 3.22 Å along [112], at 1.43 eV. Those with no finished band include one from Mn7 to Mn3, of 4.83 Å, whose roughly relaxed middle lies at 2.87 eV.", "HSE06's barrier was sought only for the easiest path. In the semilocal functional, the easiest path takes 1.02 eV, and joining hops into one network in all three directions takes 2.08 eV, by a calculation that rests partly on structures which only the potential relaxed.", "For such a defect a potential can be much farther from DFT than for a simple ion in a salt. To the potential this lattice is squeezed, with a mean pressure of 3.9 GPa, which can shift its own values. PET-OMat learned the oxides and fluorides of Mn with a Hubbard U. PET-OMat takes no spins as input, and learned mostly from parallel ones.", "In the supercell the potential has 1.12 eV for the saddle that limits its own easiest path, and on the same structures, with no atom moved, a second potential, MACE-MPA-0, has 1.18 eV.", "The remaining notes are on the crystal's structure and ground state.", "The magnetic order is undecided, since the lowest states are too close to rank with confidence."]}, "run_times": {"this_property": ["PBEsol+U single point (70 atoms, 4 k-points, spin-polarised): 15 s on 16 vCPUs (AMD EPYC).", "HSE06 single point, 2 runs (70 atoms, 4 k-points, spin-polarised): 97 s to 2.0 min each on 16 vCPUs (AMD EPYC).", "HSE06 single point, 12 runs (139 atoms, 1 k-point, spin-polarised, charged cell): 2.1 to 2.9 min each on 32 vCPUs (AMD EPYC), summing to 29 min.", "r²SCAN+U single point, 11 runs (spin-polarised): from 19 s (70 atoms, 4 k-points) to 39 s (139 atoms, 1 k-point, charged cell) on 16 vCPUs (AMD EPYC), summing to 6.0 min.", "The learned potential PET-OMat, relaxations and nudged elastic bands for a vacancy's hops, then single points of the smaller cell in MACE-MPA-0 (139 atoms, at least 20 paths, minima and saddles relaxed again with 279 atoms): 33 min on 16 vCPUs (AMD EPYC).", "The learned potential PET-OMat, finite-difference Hessian to precondition DFT's steps, 6 runs (139 atoms): 2.0 to 3.0 min each on 4 vCPUs, summing to 15 min.", "r²SCAN+U single point, 3 runs (139 atoms, 1 k-point, spin-polarised, charged cell): 39 to 45 s each on 16 vCPUs (AMD EPYC), summing to 2.1 min.", "Together these used 29 vCPU-hours."]}}